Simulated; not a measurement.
{"formula": "Ag8Te", "space_group": "I4/mmm", "property": "optical response and colour of a metal", "method": {"name": "r²SCAN", "program": "dft", "known_error": "In our tests on 21 metals, its reflectance near 633 nm missed the measured one by 4 percentage points in the median, but by 19 to 28 in copper, TiN and AuAl₂, and in an earlier test by 38 in VN."}, "notes": ["The spectrum is that of independent particles, without local fields or spin–orbit coupling. The free electrons' damping isn't calculated, but taken as 0.1 eV. The transitions between bands are smeared by 0.1 eV, and their lifetimes, which would smooth peaks and dips, are left out.", "A reflectance is a flat surface's at normal incidence, and the colour is that of its mirror reflection in daylight. They and ε are means over polarisations. The film is free-standing and has that mean ε, and the sunlight is AM1.5G. The sphere is far smaller than the wavelength, and a value for a range is a mean over photon energy.", "r²SCAN puts the filled d bands of Ag too high, so any transitions from them begin too low, in a true metal by some tenths of an eV.", "The lowest plasmon is taken as the first energy at which ε₁ rises through zero with an ε₂ under 2, or under 5 if that zero is sharp."], "values": {"unscreened_plasma_energy_of_free_electrons_eV": 4.77, "polarisation_of_plasmon_and_onset": "none, as they are those of the mean ε", "lowest_plasmon_eV": null, "interband_onset_eV": null, "reflectance_percent": {"450 nm": 57, "550 nm": 61, "633 nm": 69, "650 nm": 69}, "permittivity_at_633_nm": {"ε1": -13, "ε2": 15}, "interband_ε2": {"0.5 eV": 57, "0.75 eV": 41, "1 eV": 44, "1.25 eV": 37, "1.5 eV": 27, "2 eV": 14, "3 eV": 8.1, "5 eV": 4.4}, "plasmonic_quality_−ε1/ε2_at_633_nm": 0.85, "colour_CIELAB": {"L*": 83, "a*": 5, "b*": 6, "C*": 7}, "sunlight_absorbed_by_an_opaque_piece_percent": 34, "daylight_through_a_10_nm_film_percent": 33, "width_of_hyperbolic_range_eV": 0.0, "absorption_of_a_small_sphere_in_water_um2_per_um3": {"400 to 700 nm": 23, "700 to 1350 nm": 4.2}, "mean_interband_ε2_from_800_to_2500_nm": 40}, "structure": {"cell": {"a": 8.997, "c": 4.128}, "sites": [["Ag", "8h", 0.3264, 0.3264, 0], ["Ag", "8i", 0.3399, 0, 0], ["Te", "2a", 0, 0, 0]], "relaxed_in": "r²SCAN", "starting_structure": "a calculated one from the Alexandria database"}, "ground_state": {"method": "r²SCAN", "program": "dft", "energy_above_hull_meV_per_atom": 58, "magnetic_order": "none"}, "notes_on_the_results": {"notes": ["The free electrons' plasma energy is 4.77 eV (4.8 across c and 4.7 along c). The mean ε₁ first rises through zero at 8.03 eV, but with an ε₂ of 2.4 that is too damped to count as a plasmon. With such a loss a zero counts only if its width is under a fifth of its energy, and this one's width is 5.12 eV. The mean ε has no plasmon up to 22 eV.", "Up to 8 eV, the mean ε₂ of the transitions between bands has a local peak of 7.7 at 3.9 eV. It is already over 1 at 0.3 eV, the lowest energy that is looked at, so no onset is given.", "At 633 nm, depending on the polarisation, it reflects 72% across c and 64% along c, a contrast of 7 points by the unrounded values.", "Between 0.5 and 5 eV, a small sphere of it in water absorbs with its most prominent peak at 3.47 eV, where its cross-section for each volume is 60 μm² per μm³ and ε is −2.2 + 5.6i. By 5 eV that cross-section has risen further, to 89. The sphere's plasmon needs ε₁ near −3.5 and a small ε₂.", "From 3.66 eV to 3.87 eV, ε₁ is negative for one polarisation and positive for another, and that is the widest of several such stretches. But to count as hyperbolic it has to be larger in size than ε₂ in both, and no such range is 0.05 eV wide. Within that stretch it comes nearest at 3.76 eV, where ε is −1.6 + 6.4i across c and 1.2 + 7.3i along c."]}, "run_times": {"this_property": ["r²SCAN single point with independent-particle optics (9 atoms, 375 k-points, 135 bands, k·p interpolation between the k-points): 93 s on 4 vCPUs (AMD EPYC)."]}}